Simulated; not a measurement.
{"formula": "Cu2In", "space_group": "Fd-3m", "property": "Bader charges", "method": {"name": "r²SCAN, with Bader's analysis of the density", "program": "our DFT code", "known_error": "In our tests on over 100 crystals, our DFT code's and VASP's mean charges of an element differed by 0.01 e in the median, and by about 0.3 e at most, in perchlorates, where our DFT code's match a calculation with all the electrons."}, "notes": ["A Bader charge is not an oxidation state: in a salt it's usually smaller, and in an alloy it also counts how the atoms share the space.", "Our own script averages the atoms' charges, and gives any maximum of the density on a bond between two like atoms of a non-metal or metalloid to those atoms.", "Electrons between the atoms, as in an electride, count as an atom's unless the density has a maximum there."], "values": {"mean_charges_e": {"Cu": -0.21, "In": 0.41}, "mean_basin_volumes_Å3": {"Cu": 13.1, "In": 17.7}}, "structure": {"origin_choice": 2, "cell": {"a": 7.051}, "sites": [["Cu", "16c", 0, 0, 0], ["In", "8b", 0.375, 0.375, 0.375]], "relaxed_in": "r²SCAN", "starting_structure": "a calculated one from the Alexandria database"}, "ground_state": {"method": "r²SCAN", "program": "our DFT code", "energy_above_hull_meV_per_atom": 3, "magnetic_order": "none"}, "run_times": {"this_property": ["Our DFT code, r²SCAN single point with Bader charges (6 atoms, 1,024 k-points): 9 s on 4 vCPUs (AMD EPYC)."]}}